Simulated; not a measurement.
{"material": "amorphous SiO₂/largely crystalline HfO₂ with an oxide layer of 75% P and 25% Sr", "family": "dipole layers between amorphous silica and largely crystalline hafnia", "design": {"dopant": "Sr", "codopant": "P", "share": 75}, "added_cations_1e14_per_cm2": {"P": 5.44, "Sr": 1.81}, "method": "Learned potentials made this structure. NEP89 quenched the two films, and PET-MAD relaxed them, and then, with every mass set to 25 u, melted the middle of the stack at 5000 K, held it at 3200 K for 4.5 ps, cooled it to 1400 K in 9 ps and then to 100 K, and relaxed it. r²SCAN at 500 eV (PAW, Γ point, dipole correction) then relaxed it for up to 12 steps, towards 0.12 eV/Å. Atoms tagged 0 stayed where the potentials put them, and those tagged 2 moved as one body. The undoped stacks' and crystalline oxides' values were calculated beforehand in the DFT code, with the same PAW files. A threshold shift is the vacuum step of a blank, which is the same stack with a layer of HfO₂, less this stack's. In trials with P alone, no chain of bonds joined the silica to the hafnia in 3 of 16 cells. The shift of such a cell is that of two separate faces with the oxide between them, and not of a bonded gate stack.", "check_against_measurements": "This method missed its check: for six elements, differences between mean shifts were 0.32 V off, where 0.25 was allowed and predicting no change gives 0.44. That supports a large change's direction, and not its size. The other quantities are unchecked. No measured shift was compared for P. Measured with Sr alone, in other stacks: the most negative of five caps of unknown dose (Kirsch et al., Applied Physics Letters, 2008), whose shifts were 0.25 to 0.6 V in size (Sivasubramani et al., VLSI Symposium 2007).", "limits": "There is no silicon channel, gate metal or fixed charge, and the layer was put at the interface by hand. The potentials have no explicit long-range electrostatics. PET-MAD's energies favour large dipoles more than r²SCAN's do, so it probably exaggerates differences between layers. The slab's free faces can set its gap. The melt's height is fixed by an assumed volume for each oxide, which the added thickness mostly repeats.", "note": "This is one small glass. Its step scatters from glass to glass by 0.6 to 1.2 V, depending on the layer, so only the mean of many is a prediction. A state's shares are as the DFT code divides it among the atoms, and another division would give other shares.", "zero_of_the_shifts": "The blank only adds HfO₂ to HfO₂, which should shift nothing, yet its vacuum step lies 0.26 ± 0.05 V from that of the stack with no layer, for an unknown cause. So the zero of these shifts is unsure by about that much, and those from the blank were mostly more negative than the measured ones.", "threshold_shift_of_all_cells_V": {"mean": -0.526, "standard_error": 0.096, "cells": 126, "mean_from_the_stack_with_no_layer": -0.262}, "r2SCAN": {"vacuum_step_hafnia_less_silica_eV": -1.492, "slab_gap_eV": 4.071, "highest_filled_state_shares": {"Si": 0.02, "O": 0.95, "Hf": 0.02, "P": 0.0, "Sr": 0.0}, "lowest_empty_state_shares": {"Si": 0.0, "O": 0.38, "Hf": 0.6, "P": 0.01, "Sr": 0.0}, "threshold_shift_V": -0.016, "largest_force_left_eV_per_angstrom": 0.036, "dopants": {"P": {"effective_coordination_number": 3.95, "oxygen_bond_angstrom": 1.538, "share_of_its_oxygens_on_Si": 0.21, "share_of_its_oxygens_on_Hf": 0.75}, "Sr": {"effective_coordination_number": 5.42, "oxygen_bond_angstrom": 2.591, "share_of_its_oxygens_on_Si": 0.25, "share_of_its_oxygens_on_Hf": 0.75}}, "Si_O_Si_bridges": 45, "oxygens_on_one_Si": 7, "O_O_bonds": 0}, "structure_from_the_learned_potentials": {"cell_angstrom": [10.5, 10.5, 30.0], "elements": "Si O O O O O O Si O Si O O Si O Si Si O O O O O O O Si O Si Si Si O Si O O Si O Si O O O Si Si O O O O O O Si Si O O O O O O Si Si O O O O O Si Si O O O O Si O Si O Si O Hf Hf O Hf Hf Hf O O Hf Hf O O Hf Hf O Hf O O O O O O O Hf O Hf Hf O O O Hf O O O O O O Hf O O Hf O O O Hf O O O Hf O O O Hf O Hf O O O O O O O Hf Hf O Hf Hf O O O O O P O O O O O O P P O O P O O O O O P Sr P O O O Sr", "tags": "0001010101010001011001101010100111000001011010011110001100101100101111101222212122212212112121222111122122112211111112222221122111212121122121111111111111111111111111111", "positions_angstrom": [[4.192, 7.309, 6.22], [10.113, 2.678, 6.896], [5.676, 0.878, 5.098], [4.417, 4.468, 11.999], [7.445, 2.252, 6.604], [3.446, 8.294, 12.302], [2.158, 2.069, 6.375], [4.929, 8.781, 11.783], [2.629, 6.923, 5.993], [1.441, 2.363, 12.451], [1.363, 6.406, 8.321], [2.315, 5.255, 10.542], [7.486, 5.762, 8.555], [6.693, 7.176, 8.442], [5.198, 10.013, 5.917], [8.36, 0.339, 9.756], [8.448, 8.192, 6.354], [7.808, 5.51, 10.152], [8.351, 7.598, 11.845], [10.499, 6.681, 5.953], [5.989, 3.708, 5.23], [3.839, 3.24, 9.886], [1.244, 7.404, 12.965], [3.377, 1.341, 7.17], [0.207, 5.642, 14.81], [1.363, 6.176, 6.693], [10.345, 10.346, 12.238], [5.959, 2.256, 5.981], [4.852, 10.39, 11.846], [1.162, 3.162, 7.056], [6.44, 9.789, 6.939], [9.093, 5.185, 12.581], [1.271, 6.325, 9.92], [9.543, 0.131, 10.854], [8.837, 1.728, 7.201], [5.156, 6.067, 5.861], [8.263, 9.516, 8.757], [6.666, 4.734, 7.601], [5.213, 7.354, 9.058], [10.093, 4.571, 13.738], [4.788, 8.552, 5.314], [5.729, 2.17, 12.471], [4.751, 5.881, 9.714], [4.737, 2.256, 7.081], [6.97, 0.737, 10.496], [1.644, 3.34, 8.612], [6.424, 5.077, 6.007], [6.245, 0.714, 11.954], [7.289, 10.36, 12.868], [3.012, 2.333, 12.915], [0.752, 3.74, 12.921], [8.926, 6.031, 7.871], [8.643, 1.626, 8.809], [3.774, 10.405, 6.587], [4.453, 3.101, 12.888], [8.854, 6.148, 11.288], [4.245, 7.67, 7.818], [7.83, 5.786, 5.506], [5.092, 8.436, 10.211], [1.404, 4.589, 6.37], [9.496, 9.359, 13.187], [7.753, 8.727, 12.966], [8.938, 6.659, 6.361], [8.978, 0.225, 6.589], [2.507, 10.329, 16.295], [2.813, 1.052, 8.668], [10.281, 6.209, 10.486], [2.488, 2.378, 9.578], [1.56, 2.087, 10.853], [3.871, 4.764, 10.498], [6.111, 8.197, 12.681], [8.029, 9.513, 7.146], [7.879, 9.646, 21.126], [9.536, 1.516, 24.475], [4.289, 9.35, 23.374], [0.79, 7.911, 24.898], [6.038, 1.514, 24.476], [9.738, 4.768, 16.524], [9.536, 6.766, 24.474], [4.264, 9.402, 21.322], [2.538, 8.233, 23.082], [7.786, 9.352, 23.377], [2.538, 6.762, 24.471], [2.8, 10.224, 19.328], [0.784, 5.47, 24.841], [0.788, 4.099, 23.372], [9.277, 5.93, 20.702], [7.782, 5.472, 24.847], [0.577, 3.069, 19.41], [9.013, 10.027, 18.747], [7.789, 2.665, 24.901], [5.954, 9.598, 19.16], [6.038, 2.985, 23.086], [9.587, 2.09, 20.352], [7.789, 7.914, 24.902], [4.287, 7.911, 24.9], [7.786, 4.102, 23.375], [2.312, 5.107, 18.833], [5.972, 5.058, 17.358], [5.903, 0.248, 20.746], [7.047, 1.714, 20.281], [2.538, 2.982, 23.08], [4.286, 2.662, 24.9], [2.642, 8.57, 20.563], [7.783, 0.223, 24.85], [9.526, 0.263, 22.89], [6.035, 4.203, 19.222], [7.424, 6.952, 20.935], [0.79, 2.661, 24.899], [2.533, 0.258, 22.889], [2.694, 5.198, 20.875], [0.424, 1.188, 12.984], [4.352, 4.265, 21.273], [1.63, 1.436, 16.706], [8.842, 6.778, 16.278], [3.882, 6.816, 20.738], [8.52, 1.802, 17.81], [0.788, 9.349, 23.373], [9.536, 8.237, 23.086], [6.033, 0.262, 22.89], [0.784, 0.22, 24.842], [4.288, 4.1, 23.373], [2.534, 5.508, 22.888], [9.241, 7.339, 19.341], [7.762, 4.446, 21.12], [6.038, 6.763, 24.474], [6.032, 5.511, 22.888], [5.888, 5.653, 20.667], [0.459, 3.354, 17.348], [0.774, 9.443, 21.176], [4.288, 0.22, 24.845], [0.378, 1.043, 18.5], [6.039, 8.236, 23.086], [10.065, 0.284, 16.403], [9.525, 5.512, 22.889], [7.844, 3.206, 19.318], [9.633, 0.118, 20.75], [9.537, 2.987, 23.086], [2.538, 1.513, 24.473], [7.469, 8.209, 19.196], [4.287, 5.469, 24.844], [7.845, 4.389, 17.326], [9.573, 4.516, 19.269], [0.855, 4.297, 21.176], [4.059, 5.072, 16.346], [7.536, 7.495, 15.945], [7.795, 8.218, 14.586], [2.606, 7.713, 18.487], [1.157, 6.786, 20.139], [4.338, 1.481, 20.242], [7.234, 8.547, 17.025], [1.86, 1.816, 20.568], [1.628, 6.508, 18.614], [9.508, 0.652, 17.774], [1.857, 7.769, 10.471], [5.276, 3.074, 16.751], [4.154, 3.613, 15.859], [0.659, 6.412, 17.474], [2.845, 2.823, 15.8], [1.34, 9.671, 11.887], [6.072, 6.686, 18.749], [2.759, 2.012, 18.343], [1.93, 8.237, 11.955], [0.222, 8.08, 15.12], [2.959, 1.237, 19.681], [4.723, 3.63, 14.398], [6.364, 6.517, 15.881], [9.303, 3.698, 14.87], [4.359, 9.167, 17.34]]}, "structure_after_r2SCAN": {"cell_angstrom": [10.5, 10.5, 30.0], "elements": "Si O O O O O O Si O Si O O Si O Si Si O O O O O O O Si O Si Si Si O Si O O Si O Si O O O Si Si O O O O O O Si Si O O O O O O Si Si O O O O O Si Si O O O O Si O Si O Si O Hf Hf O Hf Hf Hf O O Hf Hf O O Hf Hf O Hf O O O O O O O Hf O Hf Hf O O O Hf O O O O O O Hf O O Hf O O O Hf O O O Hf O O O Hf O Hf O O O O O O O Hf Hf O Hf Hf O O O O O P O O O O O O P P O O P O O O O O P Sr P O O O Sr", "tags": "0001010101010001011001101010100111000001011010011110001100101100101111101222212122212212112121222111122122112211111112222221122111212121122121111111111111111111111111111", "positions_angstrom": [[4.192, 7.309, 6.22], [10.113, 2.678, 6.896], [5.676, 0.878, 5.098], [4.482, 4.47, 11.946], [7.445, 2.252, 6.604], [3.472, 8.268, 12.306], [2.158, 2.069, 6.375], [4.943, 8.764, 11.771], [2.629, 6.923, 5.993], [1.46, 2.32, 12.384], [1.363, 6.406, 8.321], [2.325, 5.225, 10.534], [7.486, 5.762, 8.555], [6.693, 7.176, 8.442], [5.198, 10.013, 5.917], [8.388, 0.33, 9.748], [8.448, 8.192, 6.354], [7.798, 5.47, 10.128], [8.372, 7.589, 11.738], [10.499, 6.681, 5.953], [5.989, 3.708, 5.23], [3.835, 3.224, 9.876], [1.267, 7.362, 12.947], [3.377, 1.341, 7.17], [0.122, 5.511, 14.704], [1.363, 6.176, 6.693], [10.384, 10.31, 12.214], [5.959, 2.256, 5.981], [4.878, 10.37, 11.868], [1.162, 3.162, 7.056], [6.44, 9.789, 6.939], [9.048, 5.129, 12.49], [1.287, 6.303, 9.916], [9.588, 0.135, 10.835], [8.837, 1.728, 7.201], [5.156, 6.067, 5.861], [8.263, 9.516, 8.757], [6.666, 4.734, 7.601], [5.213, 7.354, 9.058], [10.041, 4.465, 13.608], [4.788, 8.552, 5.314], [5.781, 2.155, 12.401], [4.752, 5.878, 9.686], [4.737, 2.256, 7.081], [6.993, 0.684, 10.486], [1.644, 3.34, 8.612], [6.424, 5.077, 6.007], [6.28, 0.68, 11.942], [7.316, 10.317, 12.857], [3.049, 2.312, 12.76], [0.745, 3.693, 12.804], [8.926, 6.031, 7.871], [8.643, 1.626, 8.809], [3.774, 10.405, 6.587], [4.491, 3.073, 12.779], [8.855, 6.121, 11.228], [4.245, 7.67, 7.818], [7.83, 5.786, 5.506], [5.086, 8.448, 10.196], [1.404, 4.589, 6.37], [9.519, 9.31, 13.127], [7.79, 8.684, 12.888], [8.938, 6.659, 6.361], [8.978, 0.225, 6.589], [2.366, 10.087, 16.003], [2.813, 1.052, 8.668], [10.294, 6.178, 10.457], [2.483, 2.369, 9.565], [1.518, 2.025, 10.794], [3.884, 4.756, 10.468], [6.135, 8.162, 12.64], [8.029, 9.513, 7.146], [7.739, 9.416, 20.819], [9.395, 1.321, 24.16], [4.147, 9.155, 23.058], [0.648, 7.716, 24.583], [5.896, 1.32, 24.16], [9.619, 4.577, 16.352], [9.395, 6.571, 24.158], [4.117, 9.212, 21.013], [2.397, 8.038, 22.766], [7.645, 9.158, 23.062], [2.396, 6.567, 24.156], [2.646, 10.021, 19.015], [0.643, 5.275, 24.525], [0.646, 3.904, 23.057], [9.178, 5.668, 20.387], [7.641, 5.277, 24.532], [0.483, 2.861, 19.083], [8.89, 9.798, 18.465], [7.647, 2.47, 24.586], [5.808, 9.353, 18.88], [5.896, 2.79, 22.77], [9.478, 1.898, 20.026], [7.647, 7.719, 24.586], [4.145, 7.716, 24.584], [7.644, 3.907, 23.06], [2.181, 4.89, 18.538], [5.858, 4.875, 17.105], [5.762, 0.035, 20.426], [6.957, 1.457, 19.95], [2.396, 2.788, 22.765], [4.144, 2.466, 24.584], [2.507, 8.388, 20.245], [7.641, 0.028, 24.534], [9.384, 0.068, 22.575], [5.924, 4.0, 18.953], [7.316, 6.717, 20.658], [0.648, 2.466, 24.584], [2.391, 0.063, 22.574], [2.572, 5.003, 20.576], [0.492, 1.133, 12.991], [4.211, 4.054, 20.963], [1.485, 1.2, 16.366], [8.705, 6.563, 16.186], [3.776, 6.602, 20.437], [8.402, 1.557, 17.491], [0.646, 9.154, 23.058], [9.395, 8.042, 22.77], [5.891, 0.067, 22.574], [0.643, 0.025, 24.527], [4.146, 3.905, 23.057], [2.392, 5.313, 22.573], [9.138, 7.105, 19.061], [7.67, 4.209, 20.806], [5.896, 6.568, 24.159], [5.89, 5.316, 22.572], [5.757, 5.455, 20.368], [0.364, 3.119, 17.048], [0.628, 9.259, 20.862], [4.146, 0.025, 24.53], [0.256, 0.811, 18.179], [5.897, 8.041, 22.771], [9.925, -0.003, 16.112], [9.384, 5.317, 22.573], [7.718, 2.975, 18.998], [9.486, -0.067, 20.448], [9.396, 2.792, 22.77], [2.396, 1.318, 24.157], [7.371, 8.001, 18.968], [4.146, 5.274, 24.529], [7.685, 4.128, 17.042], [9.462, 4.309, 18.88], [0.682, 4.138, 20.856], [3.891, 4.877, 16.21], [7.451, 7.301, 15.754], [7.874, 8.036, 14.447], [2.546, 7.49, 18.167], [1.084, 6.615, 19.836], [4.225, 1.265, 19.871], [7.09, 8.364, 16.8], [1.764, 1.639, 20.254], [1.551, 6.31, 18.32], [9.386, 0.409, 17.475], [1.896, 7.736, 10.467], [5.103, 2.858, 16.616], [4.02, 3.427, 15.706], [0.556, 6.24, 17.213], [2.741, 2.613, 15.527], [1.372, 9.632, 11.864], [5.954, 6.48, 18.475], [2.6, 1.796, 18.011], [1.96, 8.201, 11.949], [0.15, 7.941, 15.078], [2.832, 1.033, 19.343], [4.706, 3.547, 14.306], [6.267, 6.345, 15.606], [9.227, 3.538, 14.669], [4.31, 8.92, 16.998]]}, "run_times": ["melt and quench of 2 cells with the learned potential PET-MAD, 64 runs (169 atoms): 3,320 to 8,867 s each on 4 vCPUs (AMD EPYC).", "r²SCAN relaxation, 127 runs (169 atoms): 142 to 1,340 s each on 16 vCPUs (AMD EPYC, Intel Xeon).", "HSE06 single point, 4 runs (169 atoms): 420 to 1,516 s each on 16 vCPUs (AMD EPYC, Intel Xeon)."]}